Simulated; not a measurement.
{"formula": "Ba4MgAg", "space_group": "P4/mmm", "property": "magnetic ground state among collinear orders", "method": {"name": "r²SCAN", "program": "dft", "known_error": "On metals with no moment on V to Ni or in an f shell in our tests, it told rightly whether a magnet has a net moment or is an antiferromagnet in 4 of 7, gave moments to 7 of 18 that have no magnetic order, and made weak magnets' moments several times too large. Its competing phases and elements may have used any of our builds. Put on one zero, their energies agreed within 0.13 meV per atom in nine of ten, but about one magnetic run in fifty ended in another state."}, "notes": ["The moments are spins alone, and a site's is that within a sphere whose radius is about 0.4 of its atom's shortest bond.", "A label such as Ba1 counts that element's sites, in the structure's order.", "The polarisation is averaged over about 0.1 eV.", "r²SCAN can give a metal moments that are too large, or that the real one lacks, and can choose the wrong order."], "caution": "Some of these results are doubtful; see the notes after them.", "values": {"magnetic_order": "ferromagnetic", "kind_of_order_is_decided_in_this_method": false, "net_moment_μB_per_formula_unit": 0.83, "magnetisation_T": 0.034, "site_moments_μB": {"Ba1": 0.08, "Mg": 0.1, "Ag": 0.08}, "spin_polarisation_at_fermi_level_percent": 1, "list_of_orders": [{"order": "parallel spins", "energy_meV_per_magnetic_atom": 0}, {"order": "no moments", "energy_meV_per_magnetic_atom": 51}]}, "structure": {"cell": {"a": 4.221, "c": 15.978}, "sites": [["Ba", "2g", 0, 0, 0.3788], ["Ba", "2h", 0.5, 0.5, 0.1411], ["Mg", "1a", 0, 0, 0], ["Ag", "1d", 0.5, 0.5, 0.5]], "relaxed_in": "r²SCAN", "starting_structure": "a calculated one from the Alexandria database"}, "ground_state": {"method": "r²SCAN", "program": "dft", "energy_above_hull_meV_per_atom": 12}, "notes_on_the_results": {"notes": ["By their coarse meshes of k-points, the list's energies can be several meV off.", "The magnetic order is undecided, since no order with opposed spins was tried. The values are for parallel spins.", "This is the lowest state found from two collinear starts. The list's distances and energies, per Ag, are from rougher runs with fewer k-points, on the structure relaxed from parallel spins. With the two compared states relaxed and with the full k-points, the best other state lies 39 meV per Ag higher. Most of the moment lies outside the spheres of the atoms that count as magnetic, so these energies aren't couplings between those atoms' spins."]}}